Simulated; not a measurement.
{"formula": "SeO2", "space_group": "P4_2/mbc", "property": "orbital make-up of the electronic states", "method": {"name": "r²SCAN+rVV10, with Löwdin's projections of the states", "program": "our DFT code", "known_error": "In our tests on 61 crystals, our DFT code and VASP agreed within 0.05 eV on a centre and 1 point on a share nine times in ten, but another choice of orbitals often changes a share by 10 to 60% of itself, and typically moves a centre by 0.1 eV, or by 0.3 for an early metal's d and 0.7 for a metal's p."}, "notes": ["Our DFT code projects the states on free atoms' orbitals, made orthogonal by Löwdin's method, and our own script averages over energy, so counts and shares are approximate.", "A shell's centre is the mean energy of the middle 80% of its filled states, over all its element's atoms, and its marks are the means around their 10% and 90% points. Its count includes its share of the bonds, so a formally empty shell has one too.", "What a shell has below the lowest energy that is counted, as in the 2s bands of N, O and F, is left out, so its count can be short.", "Energies are from the valence-band top, and states are counted down to −12 eV. A shell may have gaps between its marks, so its centre is a mean and needn't be a level. Weight in a distant band can pull a mark far out, and the centre too.", "The shares of the highest filled and the lowest empty state are means over any states that are degenerate with them. Those within 0.3 eV can differ, since a flatter band nearby can outweigh that state.", "The rest of the states lies in shells that aren't named, such as most elements' outer s, or in no orbital, as between the atoms.", "These states are calculated without spin–orbit coupling, which would split Se 4p.", "The remaining notes are on the crystal's structure and ground state.", "The gap in r²SCAN+rVV10 is typically 20 to 30% too narrow, by our tests."], "structure": {"cell": {"a": 8.283, "c": 5.065}, "sites": [["Se", "8h", 0.1352, 0.207, 0], ["O", "8g", 0.3622, 0.8622, 0.25], ["O", "8h", 0.0586, 0.8278, 0]], "relaxed_in": "r²SCAN+rVV10", "starting_structure": "a calculated one from the Materials Project"}, "values": {"filled_shells": {"Se 4p": {"electrons_per_atom": 2.1, "centre_eV": -4.92, "lower_mark_eV": -7.6, "upper_mark_eV": -1.6}, "O 2p": {"electrons_per_atom": 4.7, "centre_eV": -2.7, "lower_mark_eV": -6.6, "upper_mark_eV": -0.6}}, "shares_within_0.3_eV_of_the_valence_band_top_percent": {"O 2p": 82, "Se 4p": 8, "the rest": 10}, "shares_within_0.3_eV_of_the_conduction_band_bottom_percent": {"Se 4p": 59, "O 2p": 27, "the rest": 14}, "shares_of_the_highest_filled_state_percent": {"O 2p": 82, "Se 4p": 8, "the rest": 10}, "shares_of_the_lowest_empty_state_percent": {"Se 4p": 53, "O 2p": 23, "the rest": 24}}, "ground_state": {"method": "r²SCAN+rVV10", "program": "our DFT code", "energy_above_hull_meV_per_atom": 0, "magnetic_order": "none"}, "notes_on_the_results": {"notes": ["The remaining notes are on the crystal's structure and ground state.", "The crystal's relaxation began in space group Pbam with 24 atoms in the primitive cell, and ended within 0.03 Å of the higher symmetry of space group P4_2/mbc."]}, "run_times": {"this_property": ["Our DFT code, r²SCAN+rVV10 single point with density of states (24 atoms, 45 k-points, 539-point k-mesh for the density of states): 36 s on 16 vCPUs (Intel Xeon)."]}}